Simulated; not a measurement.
{"formula": "HgZnS2", "space_group": "P-4m2", "property": "shifts of the vibrations at Γ with pressure", "method": {"name": "harmonic modes at Γ, from force constants by perturbation theory in r²SCAN, in cells with 2% less and more volume, with the shape and atoms relaxed", "program": "The DFT code, with our own scripts for the modes and their slopes", "known_error": "In our tests on 14 insulators without moments, half of 62 measured slopes, all under 10 cm⁻¹ per GPa, were met within 0.4, and nine in ten within 1.1."}, "notes": ["A Grüneisen parameter is −d ln ν/d ln V, and a slope is that times the frequency over the bulk modulus, both at zero pressure and 0 K.", "Under 50 cm⁻¹ neither a Grüneisen parameter nor a slope counts as a value, since a small error in the forces can change them much.", "In our tests, two codes' Grüneisen parameters differed by up to 0.15 for lines above 170 cm⁻¹, and mostly by up to 0.4 for those from 90 to 150, and none under 90 was compared. For a line near 90 cm⁻¹ that pressure softens fast, they were −5.9 and −4.4.", "Polar modes are taken at their transverse frequencies.", "The values leave out spin–orbit coupling."], "caution": "The crystal's structure or ground state is in some doubt; see the notes after the results.", "structure": {"cell": {"a": 3.963, "c": 5.744}, "sites": [["Hg", "1a", 0, 0, 0], ["Zn", "1c", 0.5, 0.5, 0.5], ["S", "2g", 0, 0.5, 0.28]], "relaxed_in": "r²SCAN", "starting_structure": "a calculated one from the Open Quantum Materials Database"}, "values": {"highest_mode_slope_cm-1_per_GPa": 6.3, "highest_mode_gruneisen_parameter": 1.42, "least_gruneisen_parameter_of_modes_from_50_cm-1": 1.42, "modes": [{"frequency_cm-1": 40, "symmetry": "E", "allowed_in": "Raman and infrared", "gruneisen_parameter": null, "slope_cm-1_per_GPa": null, "kinetic_energy_and_motion": "Zn 47%, Hg 34%, S 19%"}, {"frequency_cm-1": 148, "symmetry": "B2", "allowed_in": "Raman and infrared", "gruneisen_parameter": 1.5, "slope_cm-1_per_GPa": 3.2, "kinetic_energy_and_motion": "Zn 45%, Hg 38%, S 17%"}, {"frequency_cm-1": 210, "symmetry": "E", "allowed_in": "Raman and infrared", "gruneisen_parameter": 1.67, "slope_cm-1_per_GPa": 5.2, "kinetic_energy_and_motion": "S 80%, Zn 16%"}, {"frequency_cm-1": 238, "symmetry": "B2", "allowed_in": "Raman and infrared", "gruneisen_parameter": 1.86, "slope_cm-1_per_GPa": 6.5, "kinetic_energy_and_motion": "S 64%, Zn 35%; stretches Zn–S"}, {"frequency_cm-1": 287, "symmetry": "E", "allowed_in": "Raman and infrared", "gruneisen_parameter": 1.92, "slope_cm-1_per_GPa": 8.1, "kinetic_energy_and_motion": "S 82%, Zn 17%; stretches Zn–S"}, {"frequency_cm-1": 301, "symmetry": "A1", "allowed_in": "Raman", "gruneisen_parameter": 1.42, "slope_cm-1_per_GPa": 6.3, "kinetic_energy_and_motion": "S 100%"}], "bulk_modulus_GPa": 68, "percent_change_of_axes_for_1_percent_of_volume": {"a": 0.36, "c": 0.28}}, "ground_state": {"method": "r²SCAN", "program": "dft", "energy_above_hull_meV_per_atom": 34, "magnetic_order": "none"}, "notes_on_the_results": {"notes": ["A separate calculation of its harmonic spectrum, by frozen waves, found no imaginary mode at its own wavevectors.", "The remaining notes are on the crystal's structure and ground state.", "Learned potentials relaxed some other structures of this formula and put them higher, and DFT didn't calculate them, so one may still be lower.", "Without spin–orbit coupling, a narrow gap in r²SCAN of a compound of Sb, Te, Hg or Tl can be too wide as well as too narrow."]}, "run_times": {"this_property": ["r²SCAN relaxation in a fixed cell, 5 runs (4 atoms, 392 k-points): from 6 s (1 step) to 8 s (2 steps) on 4 vCPUs (AMD EPYC), summing to 36 s.", "r²SCAN DFPT Γ-point phonons with their ground state (4 atoms, 256 k-points): 25 s on 4 vCPUs (AMD EPYC).", "r²SCAN DFPT Γ-point phonons with their ground state, 3 runs (4 atoms, 972 k-points): 17 to 23 s each on 16 vCPUs (AMD EPYC), summing to 59 s.", "Together these used 20 vCPU-minutes."]}}